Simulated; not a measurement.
{"formula": "Ca2Pd2Cd", "space_group": "Immm", "property": "plasma frequency and Fermi velocity", "method": {"name": "r²SCAN", "program": "The DFT code and BoltzTraP2 26.3.1", "known_error": "In our tests on 28 metals, its plasma frequencies missed the measured ones by 13% in the median and were mostly too high, most of all in the magnets Fe and FeSn, at 1.7 and 2.6 times the measured."}, "notes": ["BoltzTraP2 interpolated the bands from 298 irreducible k-points. The sums over the Fermi surface are at 300 K, without spin–orbit coupling. The plasma frequency is Drude's, unscreened. All electrons are taken to have one mean free path λ, which isn't calculated. Correlations that make electrons heavier are left out."], "values": {"plasma_frequency_eV": 5.11, "rms_fermi_velocity_1e5_m_per_s": 7.47, "resistivity_times_mean_free_path_1e-16_ohm_m2": 14.8, "lowest_plasma_frequency_eV": 4.64, "highest_plasma_frequency_eV": 5.77, "resistivity_times_mean_free_path_along_best_axis_1e-16_ohm_m2": 12.0, "resistivity_times_mean_free_path_along_worst_axis_1e-16_ohm_m2": 18.9}, "structure": {"cell": {"a": 4.449, "b": 5.903, "c": 8.621}, "sites": [["Ca", "4i", 0, 0, 0.2985], ["Pd", "4g", 0, 0.2703, 0], ["Cd", "2b", 0, 0.5, 0.5]], "relaxed_in": "r²SCAN", "starting_structure": "a calculated one from the Materials Project"}, "ground_state": {"method": "r²SCAN", "program": "dft", "energy_above_hull_meV_per_atom": 0, "magnetic_order": "none"}, "notes_on_the_results": {"notes": ["The plasma frequency is 5.77 eV along a, 4.85 along b and 4.64 along c, with a root mean square of 5.11. On their own k-mesh, these sums have 0.41 states per eV and atom at the Fermi level.", "The resistivity times λ is 12.0 × 10⁻¹⁶ Ω m² along a, 15.1 along b and 18.9 along c, with a harmonic mean of 14.8."]}, "run_times": {"this_property": ["r²SCAN single point with band energies, 2 runs (5 atoms, 576 k-points): 22 s (bands at 136 k-points) and 27 s (bands at 298 k-points) on 4 vCPUs (AMD EPYC).", "r²SCAN single point with band energies (5 atoms, 576 k-points, bands at 320 k-points): 10 s on 16 vCPUs (AMD EPYC).", "BoltzTraP2, band interpolation and Boltzmann transport, 2 runs (5 atoms, 4 bands): 10 s (136 irreducible k-points) and 10 s (298 irreducible k-points) on 4 vCPUs (AMD EPYC).", "Together these used 7.3 vCPU-minutes."]}}